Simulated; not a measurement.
{"formula": "Cu3Au", "space_group": "Pm-3m", "property": "sound speeds, the Debye temperature, and rough estimates of the thermal conductivity", "method": {"name": "Christoffel's equation for sound, starting from the crystal as relaxed in r²SCAN", "program": "VASP 6.6.1", "run_in": "r²SCAN", "by_quantity": ["Debye temperature, longitudinal speed of sound, transverse speed of sound: r²SCAN, from the elastic constants"], "in_general": "The elastic constants, from strained cells in the ground state's own method, give the speeds and the Debye temperature. Cahill's model gives the conductivity of a glass, and Slack's formula a rough one for the crystal, with no scattering calculated and the anharmonicity guessed from Poisson's ratio. In our test on 51 measured crystals, with r²SCAN's elastic constants, Slack's was typically off by a factor of 2.6, either way. The ground state's own program gives the stresses. Our own scripts fit the elastic constants to them, and apply the published formulas."}, "structure": {"cell": {"a": 3.732}, "sites": [["Cu", "3c", 0, 0.5, 0.5], ["Au", "1a", 0, 0, 0]], "relaxed_in": "r²SCAN", "starting_structure": "a measured one from the Crystallography Open Database"}, "values": {"longitudinal_sound_speed_of_a_polycrystal_in_km/s": 4.3, "shear_sound_speed_of_a_polycrystal_in_km/s": 2.04, "Debye_mean_of_the_sound_speeds_in_km/s": 2.26, "highest_sound_speed_in_any_direction_in_km/s": 4.58, "lowest_sound_speed_in_any_direction_in_km/s": 1.55, "acoustic_impedance_of_a_polycrystal_in_MRayl": 53.3, "Debye_temperature_from_the_elastic_constants_in_K": 287, "least_lattice_thermal_conductivity_at_300_K_by_Cahill's_model_in_W/(m_K)": 0.78, "lattice_thermal_conductivity_at_300_K_by_Slack's_formula_in_W/(m_K)": null}, "notes_on_the_results": {"notes": ["Sound, from the elastic constants by VASP's r²SCAN: in a polycrystal 4.30 km/s lengthwise and 2.04 in shear, from a bulk modulus of 161 GPa, a shear modulus of 51.3 GPa and a density of 12.38 g/cm³. Its acoustic impedance is 53.3 MRayl.", "The three waves' speeds in km/s are 4.02, 2.45 and 2.45 along a. Over all directions they range from 1.55 to 4.58.", "Debye temperature: 287 K, from a mean speed of 2.26 km/s, which is over the single crystal's directions and weights the slowest waves most.", "Cahill's model gives 0.78 W/(m K) at 300 K for the conductivity that its lattice would have as a glass, which is roughly the least that it could have.", "In r²SCAN it is a metal, whose electrons carry and scatter heat, so Slack's estimate is left out."]}, "run_times": {"this_calculation": ["The learned potential PET-OMat, finite-difference Hessian to precondition DFT's relaxation, 2 runs (4 atoms): 1 s each on 4 vCPUs (AMD EPYC).", "VASP, r²SCAN relaxation in a fixed cell for the elastic constants, 2 runs (4 atoms, 20×20×20 k-mesh, 1 step): 3.6 to 4.1 min each on 32 vCPUs (AMD EPYC).", "Together these used 4.1 vCPU-hours."]}}